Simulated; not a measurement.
{"formula": "ZrTiS6", "space_group": "Pm", "property": "infrared spectrum", "method": {"name": "r²SCAN+rVV10, from the harmonic vibrations at Γ and the Born charges, with the response to a field in r²SCAN", "program": "dft", "known_error": "In our tests of r²SCAN on 200 measured infrared and Raman lines of 41 crystals, half of the frequencies were within 1.6% and nine in ten within 7%, soft ones worst, but no intensity was compared with a measurement."}, "notes": ["By symmetry, the optical modes are 14A′ + 7A″, seen in both Raman and infrared spectra.", "Only a few kinds of bond are examined in naming a mode's motion, so it may also stretch others.", "The lines are at their harmonic, transverse frequencies. Stability away from Γ wasn't calculated. Intensities are areas, averaged over directions and for a mole of the formula as it's written. A relative one has the largest as 100. Brackets give the direction of the field that is absorbed. Only the main shares of the kinetic energy are given."], "caution": "The crystal's structure or ground state is in some doubt; see the notes after the results.", "structure": {"cell": {"a": 5.079, "b": 3.523, "c": 8.921, "beta": 97.37}, "sites": [["Zr", "1a", 0, 0, 0], ["Ti", "1b", 0.4313, 0.5, 0.6927], ["S", "1a", 0.1923, 0, 0.528], ["S", "1a", 0.476, 0, 0.8923], ["S", "1a", 0.5917, 0, 0.5251], ["S", "1b", 0.248, 0.5, 0.1791], ["S", "1b", 0.8409, 0.5, 0.1833], ["S", "1b", 0.9517, 0.5, 0.7878]], "relaxed_in": "r²SCAN+rVV10", "starting_structure": "a calculated one from the Materials Project"}, "values": {"infrared_active_lines": 21, "strongest_line_cm-1": 256, "its_intensity_km_per_mol": 1497, "total_intensity_km_per_mol": 2389, "highest_polar_longitudinal_frequency_cm-1": 575, "lines": [{"frequency_cm-1": 66, "symmetry": "A″ (∥ b)", "relative_intensity": 0, "raman_active": true, "kinetic_energy": "S 100%", "motion": "turns S₂ groups"}, {"frequency_cm-1": 83, "symmetry": "A′ (⊥ b)", "relative_intensity": 0, "raman_active": true, "kinetic_energy": "S 88%", "motion": "shifts S₂ groups"}, {"frequency_cm-1": 100, "symmetry": "A′ (⊥ b)", "relative_intensity": 0, "raman_active": true, "kinetic_energy": "S 77%, Zr 22%"}, {"frequency_cm-1": 107, "symmetry": "A″ (∥ b)", "relative_intensity": 0, "raman_active": true, "kinetic_energy": "S 59%, Zr 23%, Ti 18%", "motion": "shifts S₂ groups"}, {"frequency_cm-1": 124, "symmetry": "A′ (⊥ b)", "relative_intensity": 0, "raman_active": true, "kinetic_energy": "S 69%, Ti 22%", "motion": "turns S₂ groups"}, {"frequency_cm-1": 139, "symmetry": "A″ (∥ b)", "relative_intensity": 0, "raman_active": true, "kinetic_energy": "S 100%", "motion": "turns S₂ groups"}, {"frequency_cm-1": 164, "symmetry": "A′ (⊥ b)", "relative_intensity": 0, "raman_active": true, "kinetic_energy": "S 61%, Zr 22%, Ti 17%"}, {"frequency_cm-1": 209, "symmetry": "A″ (∥ b)", "relative_intensity": 0, "raman_active": true, "kinetic_energy": "S 99%", "motion": "stretches Ti–S"}, {"frequency_cm-1": 215, "symmetry": "A′ (⊥ b)", "relative_intensity": 11, "raman_active": true, "kinetic_energy": "S 97%", "motion": "stretches Ti–S"}, {"frequency_cm-1": 230, "symmetry": "A″ (∥ b)", "relative_intensity": 0, "raman_active": true, "kinetic_energy": "S 94%", "motion": "stretches Zr–S"}, {"frequency_cm-1": 247, "symmetry": "A″ (∥ b)", "relative_intensity": 12, "raman_active": true, "kinetic_energy": "S 52%, Zr 42%", "motion": "stretches Zr–S"}, {"frequency_cm-1": 256, "symmetry": "A″ (∥ b)", "relative_intensity": 100, "raman_active": true, "kinetic_energy": "Ti 56%, S 38%", "motion": "stretches Ti–S"}, {"frequency_cm-1": 283, "symmetry": "A′ (⊥ b)", "relative_intensity": 1, "raman_active": true, "kinetic_energy": "S 77%, Zr 21%", "motion": "stretches Zr–S"}, {"frequency_cm-1": 287, "symmetry": "A′ (⊥ b)", "relative_intensity": 0, "raman_active": true, "kinetic_energy": "S 78%, Zr 17%", "motion": "stretches Zr–S"}, {"frequency_cm-1": 292, "symmetry": "A′ (⊥ b)", "relative_intensity": 3, "raman_active": true, "kinetic_energy": "S 78%, Ti 16%", "motion": "stretches Ti–S"}, {"frequency_cm-1": 296, "symmetry": "A′ (⊥ b)", "relative_intensity": 8, "raman_active": true, "kinetic_energy": "S 61%, Ti 38%", "motion": "stretches Ti–S"}, {"frequency_cm-1": 330, "symmetry": "A′ (⊥ b)", "relative_intensity": 10, "raman_active": true, "kinetic_energy": "S 77%, Zr 17%", "motion": "stretches Zr–S"}, {"frequency_cm-1": 340, "symmetry": "A′ (⊥ b)", "relative_intensity": 0, "raman_active": true, "kinetic_energy": "S 65%, Ti 21%", "motion": "stretches Zr–S and Ti–S"}, {"frequency_cm-1": 375, "symmetry": "A′ (⊥ b)", "relative_intensity": 8, "raman_active": true, "kinetic_energy": "S 58%, Ti 33%", "motion": "stretches Ti–S and Zr–S"}, {"frequency_cm-1": 529, "symmetry": "A′ (⊥ b)", "relative_intensity": 3, "raman_active": true, "kinetic_energy": "S 99%", "motion": "stretches S–S"}, {"frequency_cm-1": 573, "symmetry": "A′ (⊥ b)", "relative_intensity": 3, "raman_active": true, "kinetic_energy": "S 98%", "motion": "stretches S–S"}]}, "ground_state": {"method": "r²SCAN+rVV10", "program": "dft", "energy_above_hull_meV_per_atom": 17, "magnetic_order": "none"}, "notes_on_the_results": {"notes": ["The Born charges, as means over directions and each element's atoms, are 3.41 for Zr, 3.27 for Ti and −1.11 for S. A line's dipole needn't follow from the mean Born charges, since their principal values run from 2.24 to 5.55 for Zr, from 1.43 to 5.76 for Ti and from −2.59 to 0.28 for S.", "The remaining notes are on the crystal's structure and ground state.", "At its size, the gap in r²SCAN+rVV10 is typically 20 to 40% too narrow, by our tests, and can be under half the real one."]}, "run_times": {"this_property": ["r²SCAN+rVV10 finite-difference Γ-point phonons with their ground state (8 atoms, 150 k-points): 59 s on 16 vCPUs (AMD EPYC).", "r²SCAN DFPT permittivity and Born charges with their ground state (8 atoms, 150 k-points, 702-point k-mesh for the density and further k-points of its own for the field's response): 2.5 min on 4 vCPUs (AMD EPYC 9R45).", "Together these used 26 vCPU-minutes."]}}